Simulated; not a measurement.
{"property": "binding of a point defect to a dislocation", "host": "AlAs", "host_structure": "zinc-blende", "dislocation": "perfect 60° dislocation", "burgers_vector": "1/2⟨110⟩, 4.02 Å long", "line": "⟨110⟩", "glide_plane": "{111}", "core": "As core", "form": "glide set, with a 5/7 ring and a single period (rings as seen along the line)", "defect": "In in place of As", "series": ["Substitutes for As, and its vacancy, at the perfect 60° dislocation (As core) in AlAs, by defect", "In in place of As at the dislocations of AlAs, by dislocation"], "definition": "The defect's energy in the perfect crystal less that at its best place found at the core, each over the same cell without it, so that a positive value means attraction. The defect is defined by the atoms added and removed, and may take any shape. The main value has the Fermi level at the middle of each method's own gap, and on each side the charge that HSE06 makes stable there, among those found. The cores' own bands keep their filling.", "cell": "A periodic cell of 576 atoms, 16.1 Å long along the line, has two straight dislocations of opposite sign. Each lies 20 Å from the nearest other, and the cell was strained to cancel its mean stress, except along the line. They were begun undissociated, and the cell is too small for widely split partials. The two cores are chemically unlike, and can carry opposite charges, which shifts each one's electrostatic potential. One dislocation takes the defect.", "method": "Plane-wave PAW DFT in our DFT code, at 0 K, with no vibrations or spin–orbit coupling. Every run has a cutoff of 330 eV (the middle of its fade, and below the program's default for many elements), with our DFT code's larger frozen core for As, and Gaussian smearing of 0.01 eV. r²SCAN relaxed the structures, at its own lattice. The values in HSE06 and a dielectric-dependent r²SCAN hybrid (12.1% exact exchange, which is 1/ε∞ in r²SCAN) are single points on those. Each supercell's energy follows our DFT code's search for lower electronic states, magnetic ones included. The reference is a perfect supercell of 576 atoms with the same length along the line. Forces are under 0.02 eV/Å, at the k-point (¼, ¼, ¼). Charged cells have Kumagai and Oba's correction, with r²SCAN's static permittivity (a mean of 10.3), and the two cells are aligned by the potential at the atoms farthest from the cores. A charge counts only where our own test finds its carriers bound to the defect, and not spread through the cell or along a core. A carrier that only a hybrid's own relaxation would trap is missed.", "search": "At the core the learned potential PET-MAD made 57 relaxations, from unlike sites and from random leaps. At each charge of the main search another learned potential relaxed 37 starts. DFT relaxed 18 structures: the lowest of those and some sites picked for their strain or bonding, and at other charges its own lowest and some with a bond opened. The perfect crystal was searched likewise, with 16 in DFT.", "known_errors": "This kind of calculation missed its small check against measurements. In Si, r²SCAN binds neutral O 44% and neutral B 90% more strongly than measured, and neutral Au 53% more weakly, though measurements average over sites. A weaker check of sites, mostly against images of nitride alloys, passed with 9 of 10: in eight cases in GaN, AlN and diamond (four from one experiment) r²SCAN puts the solute on the observed side of the core, as its size alone would, and in GaN it picks the dislocation that gathers more Al, but not the one that gathers more Mg. Binding energies in other hosts, and the charge levels, are unchecked. In 15 repeats, a cell with 1.8 times the atoms changed r²SCAN's binding by 0.025 eV (3%) on average, and by up to 0.08 eV (20%) for a charged dopant in GaAs. In 5, a longer line changed it by 0.016 eV (1%) on average. In 29 random cases, two searches from different seeds, one twice as wide and neither with exchanges of atoms, gave main values within 0.05 eV in 25. For a vacancy and an interstitial in SiC they differed by 0.6 and 0.7 eV (19 and 66%). In 6 cases the energy at some charge differed by over 0.1 eV, so the other charges and the levels are less sure. On 67 bindings in 14 semiconductors, r²SCAN in VASP differed by 0.024 eV (2%) on average, and at most by 0.18 eV (43%), for Cu in InP. That leaves out five in which VASP ended in another spin state, and those in which it gave no value. In 58 tests of r²SCAN, PBEsol and RPBE on small cells, these settings gave forces within 0.5% of those at 600 eV with the default cores.", "doubts": ["A charged defect's binding here includes the electrostatic potential of a charged line, which depends on the distance to the other core, and in a real crystal on its screening."], "charge": {"at_the_core": 1, "in_the_perfect_crystal": 0}, "binding_energy_eV": {"r²SCAN": 3.05, "HSE06": 3.16, "dielectric-dependent r²SCAN hybrid": 3.19}, "agreement": "All find attraction. They span 0.14 eV, or 4% of their mean size.", "by_charge": {"+3": {"r²SCAN at the core": "not calculated", "r²SCAN in the perfect crystal": "4 Al at 2.74–3.12 Å, 1.0 μB, and metastable, as freeing carriers to a band gains 0.21 eV"}, "+2": {"r²SCAN at the core": "2 As + 2 Al at 2.54–3.05 Å, 0.0 μB", "r²SCAN in the perfect crystal": "4 Al at 2.60–3.08 Å, 0.0 μB, and metastable, as freeing carriers to a band gains 0.16 eV"}, "+1": {"r²SCAN at the core": "2 As + 2 Al at 2.53–2.81 Å, 1.0 μB", "r²SCAN in the perfect crystal": "4 Al at 2.73 Å, 3.0 μB", "binding_eV": {"r²SCAN": 3.22, "HSE06": 3.28}}, "0": {"r²SCAN at the core": "2 Al + 2 As at 2.53–2.90 Å, 0.0 μB", "r²SCAN in the perfect crystal": "4 Al at 2.59–2.71 Å, 2.0 μB", "binding_eV": {"r²SCAN": 2.67, "HSE06": 2.73}}, "−1": {"r²SCAN at the core": "not calculated", "r²SCAN in the perfect crystal": "4 Al at 2.54–2.67 Å, 1.0 μB"}, "−2": {"r²SCAN at the core": "changes the other dislocation's bonds, probably by passing carriers to it", "r²SCAN in the perfect crystal": "4 Al at 2.51 Å, 0.0 μB"}}, "charge_levels": {"about": "Transitions between the charges that count, in eV above the perfect crystal's valence edge, so with no shallow, hydrogen-like ones. HSE06 has only the charges that r²SCAN makes stable, or nearly so, in or near its gap, at the core or in the crystal. The core's are given only within the window in which the clean core stays neutral, as judged by the clean array's bands and by opening or forming a bond to trap two carriers, with like trials of one. Here it's narrowed by a deeper trap, which separate runs found by relaxing a guest's charged form without the guest.", "r²SCAN": {"crystal's_gap": 1.81, "in_the_perfect_crystal": {"+1/0": 0.74, "0/−1": 1.14, "−1/−2": 1.57}, "window": [0.59, 1.35], "at_the_core": {"+2/+1": 0.78, "+1/0": 1.29}, "binding_eV_with_the_Fermi_level_at_the_window's_ends": [3.41, 2.46]}, "HSE06": {"crystal's_gap": 2.09, "in_the_perfect_crystal": {"+3/+2": 0.07, "+2/+1": 0.1, "+1/0": 0.93, "0/−1": 1.32, "−1/−2": 1.75}, "window": [0.83, 1.65], "at_the_core": {"+2/+1": 1.03, "+1/0": 1.48}, "binding_eV_with_the_Fermi_level_at_the_window's_ends": [3.47, 2.39]}}, "by_place": {"about": "r²SCAN's binding at each unlike place that it relaxed, with the charge 0 there and in the perfect crystal.", "columns": ["x from the core's middle (Å)", "y", "the clean site's volume (% over the crystal's)", "nearest atoms", "binding (eV)"], "rows": [[0.8, -0.3, 8.5, "2 Al + 2 As at 2.53–2.90 Å, with 0 μB, for 2 in the crystal", 2.67], [-0.8, -0.4, -4.3, "3 Al + 2 As at 2.59–2.81 Å, with 0 μB, for 2 in the crystal", 2.31], [-0.9, -3.7, -7.6, "4 Al at 2.52–2.68 Å, with 0 μB, for 2 in the crystal", 0.62], [10.3, 9.7, 0.0, "4 Al at 2.56–2.72 Å, with 0 μB, for 2 in the crystal", -0.07, "between the dislocations"]]}, "structures_in_r²SCAN": {"about": "Of the main states. Atoms are given in Å from the guest, with z along the line, and at the core y normal to {111}. The crystal's nearest neighbours are 2.46 Å apart. A Löwdin charge depends on its basis, and suits only a comparison of the two places.", "clean_core": {"period_ang": 4.02, "in_8.03_ang_of_line": {"rings_of_3_4_5_or_7_atoms": {"5": 2, "7": 6}, "atoms_without_their_four_usual_neighbours": {"As bonded to 2 Al and 1 As": 2, "As bonded to 3 Al and 1 As": 2}}, "shortest_and_longest_bonds_ang": {"Al–As": [2.38, 2.6], "As–As": [2.46, 2.46]}, "least_and_greatest_bond_angle_deg": [81, 135]}, "at_the_core": {"ang_from_the_core's_middle": 0.8, "side": "level with its middle", "clean_site's_Voronoi_volume_percent_over_the_crystal's": 8.5, "clean_site's_neighbours": {"Al": 2, "As": 1}, "electron's_potential_energy_at_the_clean_site_over_the_far_atoms'_eV": 0.28, "nearest_atoms": "2 As + 2 Al at 2.53–2.81 Å", "ang_off_its_site": 1.34, "host_atoms_that_moved_over_0.3_bonds": 0, "Lowdin_charge_e": 0.08, "moment_added_to_the_cell_muB": 1.0, "guest's_Hirshfeld_moment_muB": 0.26, "charge_correction_eV": 0.08, "atoms": ["In 0.00 0.00 0.00", "As -2.53 0.00 0.02", "Al 2.28 1.09 0.58", "As 0.07 -0.06 -2.77", "Al 0.55 -2.42 1.32", "Al 0.53 -2.46 -2.68", "Al -2.77 -2.40 -0.26", "As 3.38 0.21 -1.42", "As 1.69 -3.22 -0.69", "Al -3.03 1.11 2.08", "As 1.59 3.49 0.32", "Al -3.20 1.11 -1.98", "As -1.68 -3.24 1.70", "Al 2.10 1.03 -3.50", "As 3.37 0.21 2.63", "As -1.68 -3.30 -2.27", "As -2.14 -0.02 -3.85"]}, "in_the_perfect_crystal": {"nearest_atoms": "4 Al at 2.59–2.71 Å", "ang_off_its_site": 0.1, "host_atoms_that_moved_over_0.3_bonds": 0, "Lowdin_charge_e": -0.22, "moment_added_to_the_cell_muB": 2.0, "guest's_Hirshfeld_moment_muB": 0.61, "relaxation_volume_from_the_cell's_pressure_ang3": 14.8, "atoms": ["In 0.00 0.00 0.00", "Al 0.12 -2.58 -0.15", "Al -1.21 1.04 2.04", "Al -1.22 0.97 -2.21", "Al 2.54 0.93 -0.08", "As 0.02 0.08 3.96", "As -2.27 -3.25 -0.07", "As 1.21 -3.27 1.95", "As -3.48 0.08 1.97", "As 3.54 0.04 1.97", "As -3.48 0.05 -2.07", "As 0.05 0.05 -4.10", "As 2.36 3.37 -0.06", "As 3.55 0.04 -2.11", "As -1.14 3.40 -2.08", "As 1.25 -3.33 -2.16", "As -1.16 3.47 2.00"]}}, "run_times": ["r²SCAN relaxation of the host alone in the dipole's cell, with a search for lower electronic states, in our DFT code (576 atoms): 31 s on one H100.", "a search of a defect's sites and shapes, with the learned potential PET-MAD, 2 runs (576 atoms): 152 to 420 s each on 16 vCPUs (AMD EPYC 9755, Intel Xeon).", "r²SCAN relaxation of the defect in the dipole's cell, with a search for lower electronic states, in our DFT code, 18 runs (576 atoms): 32 to 185 s each on one H100.", "relaxations with a learned potential, and not DFT, 10 runs (576 atoms): 5 to 16 s each on one shared H100.", "r²SCAN relaxation of the host after the guest has left, in the dipole's cell, with a search for lower electronic states, in our DFT code, 6 runs (576 atoms): 29 to 44 s each on one H100.", "HSE06 single point of the defect in the dipole's cell, with a search for lower electronic states, in our DFT code, 3 runs (576 atoms): 55 to 58 s each on one H100.", "HSE06 single point of the host alone in the dipole's cell, with a search for lower electronic states, in our DFT code (576 atoms): 49 s on one H100.", "r²SCAN relaxation of carriers that the clean core traps, in the dipole's cell, with a search for lower electronic states, in our DFT code, 8 runs (576 atoms): 31 to 216 s each on one H100.", "HSE06 single point of carriers that the clean core traps, in the dipole's cell, with a search for lower electronic states, in our DFT code, 2 runs (576 atoms): 49 to 68 s each on one H100.", "dielectric-dependent r²SCAN hybrid single point of the defect in the dipole's cell, with a search for lower electronic states, in our DFT code (576 atoms): 74 s on one H100.", "dielectric-dependent r²SCAN hybrid single point of the host alone in the dipole's cell, with a search for lower electronic states, in our DFT code (576 atoms): 70 s on one H100.", "r²SCAN relaxation of the host alone in the perfect supercell, with a search for lower electronic states, in our DFT code (576 atoms): 24 s on one H100.", "r²SCAN relaxation of the defect in the perfect supercell, with a search for lower electronic states, in our DFT code, 16 runs (576 atoms): 30 to 410 s each on one H100.", "HSE06 single point of the defect in the perfect supercell, with a search for lower electronic states, in our DFT code, 6 runs (576 atoms): 50 to 247 s each on one H100.", "HSE06 single point of the host alone in the perfect supercell, with a search for lower electronic states, in our DFT code (576 atoms): 50 s on one H100.", "dielectric-dependent r²SCAN hybrid single point of the defect in the perfect supercell, with a search for lower electronic states, in our DFT code (576 atoms): 116 s on one H100.", "dielectric-dependent r²SCAN hybrid single point of the host alone in the perfect supercell, with a search for lower electronic states, in our DFT code (576 atoms): 72 s on one H100."]}